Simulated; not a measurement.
{"formula": "Sr3CeFe2O9", "space_group": "P-3m1", "property": "Bader charges", "method": {"name": "r²SCAN+U (U = 1 eV on Ce and 2.5 eV on Fe), with Bader's analysis of the density", "program": "our DFT code", "known_error": "In our tests on over 100 crystals, our DFT code's and VASP's mean charges of an element differed by 0.01 e in the median, and by about 0.3 e at most, in perchlorates, where our DFT code's match a calculation with all the electrons."}, "notes": ["A Bader charge is not an oxidation state: in a salt it's usually smaller, and in an alloy it also counts how the atoms share the space.", "Our own script averages the atoms' charges, and gives any maximum of the density on a bond between two like atoms of a non-metal or metalloid to those atoms.", "Electrons between the atoms, as in an electride, count as an atom's unless the density has a maximum there.", "The remaining notes are on the crystal's structure and ground state.", "r²SCAN+U can choose the wrong magnetic order, or give one to a crystal that really has none."], "caution": "The crystal's structure or ground state is in some doubt; see the notes after the results.", "values": {"mean_charges_e": {"Sr": 1.64, "Ce": 2.31, "Fe": 1.96, "O": -1.24}, "mean_basin_volumes_Å3": {"Sr": 16.6, "Ce": 14.5, "Fe": 6.8, "O": 13.2}}, "structure": {"cell": {"a": 5.638, "c": 7.142}, "sites": [["Sr", "1a", 0, 0, 0], ["Sr", "2d", "1/3", "2/3", 0.2927], ["Ce", "1b", 0, 0, 0.5], ["Fe", "2d", "1/3", "2/3", 0.8421], ["O", "3e", 0.5, 0, 0], ["O", "6i", 0.1742, 0.8258, 0.6899]], "relaxed_in": "r²SCAN+U (U = 1 eV on Ce and 2.5 eV on Fe)", "starting_structure": "a calculated one from the Alexandria database"}, "ground_state": {"method": "r²SCAN+U", "program": "our DFT code", "energy_above_hull_meV_per_atom": 83, "magnetic_order": "ferromagnetic"}, "notes_on_the_results": {"notes": ["The remaining notes are on the crystal's structure and ground state.", "The Fe ions lie on a symmetry axis and, by a rough count from the net moment, may have their d level partly filled, and no run started from a Jahn–Teller distortion that alternates from ion to ion. So r²SCAN+U could have missed a gap that needs such a distortion, or an order of the orbitals or charges.", "The crystal comes out as a metal with its U, which suits insulators: a U favours moments, and an order of charges or orbitals that would open a gap can be missed."]}, "run_times": {"this_property": ["Our DFT code, r²SCAN+U single point with Bader charges (15 atoms, 486 k-points, spin-polarised): 44 s on 16 vCPUs (Intel Xeon)."]}}